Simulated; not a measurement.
{"formula": "ScHf5Co6", "space_group": "Cmmm", "property": "magnetic ground state among collinear orders", "method": {"name": "r²SCAN", "program": "dft", "known_error": "On metals of V to Ni other than oxides and halides in our tests, it told rightly whether a magnet has a net moment or is an antiferromagnet in 82 of 96, made strong magnets' net moments 14% too large on average, and gave moments to 13 of 22 that have no magnetic order. Its competing phases and elements may have used any of our builds. Put on one zero, their energies agreed within 0.13 meV per atom in nine of ten, but about one magnetic run in fifty ended in another state."}, "notes": ["The moments are spins alone, and a site's is that within a sphere whose radius is about 0.4 of its atom's shortest bond.", "A label such as Hf1 counts that element's sites, in the structure's order.", "The values with spin–orbit coupling rest on a further run, with no atom moved and the spins started along c. All the others leave it out.", "The polarisation is averaged over about 0.1 eV.", "Moments that are too large can reverse the polarisation's sign, as they do in iron.", "In our tests r²SCAN made most magnetic metals' net moments too large, a few by over half. A weak moment can be several times too large, and even a large one may not be real."], "caution": "Some of these results are doubtful; see the notes after them.", "values": {"magnetic_order": "ferromagnetic", "kind_of_order_is_decided_in_this_method": true, "net_moment_μB_per_formula_unit": 5.09, "magnetisation_T": 0.31, "site_moments_μB": {"Sc": -0.23, "Hf1": -0.21, "Hf2": -0.21, "Hf3": -0.21, "Co1": 1.37, "Co2": 1.38}, "spin_polarisation_at_fermi_level_percent": 64, "with_spin_orbit": {"sizes_of_spin_moments_μB": {"Sc": 0.23, "Hf": 0.2, "Co": 1.38}, "net_spin_moment_μB_per_formula_unit": 5.14}, "without_it_on_the_same_k_points": {"sizes_of_spin_moments_μB": {"Sc": 0.24, "Hf": 0.21, "Co": 1.38}, "net_spin_moment_μB_per_formula_unit": 5.05}, "list_of_orders": [{"order": "parallel spins", "energy_meV_per_magnetic_atom": 0}, {"order": "spins opposed in all of the Co1–Co1 pairs at 3.10 Å, 1/3 of the Co2–Co2 pairs at 3.13 Å and none at 3.18 Å", "energy_meV_per_magnetic_atom": 49}, {"order": "spins opposed in none of the Co1–Co1 pairs at 3.10 Å, 2/3 of the Co2–Co2 pairs at 3.13 Å and none at 3.18 Å", "energy_meV_per_magnetic_atom": 50}]}, "structure": {"cell": {"a": 4.476, "b": 13.429, "c": 6.326}, "sites": [["Sc", "2a", 0, 0, 0], ["Hf", "2d", 0, 0, 0.5], ["Hf", "4i", 0, 0.3343, 0], ["Hf", "4j", 0, 0.3339, 0.5], ["Co", "4l", 0, 0.5, 0.2549], ["Co", "8n", 0, 0.1687, 0.2515]], "relaxed_in": "r²SCAN", "starting_structure": "a calculated one from the Alexandria database"}, "ground_state": {"method": "r²SCAN", "program": "dft", "energy_above_hull_meV_per_atom": 0}, "notes_on_the_results": {"notes": ["By their coarse meshes of k-points, the list's energies can be several meV off.", "This is the lowest state found from 27 collinear starts. The list's distances and energies, per Co, are from rougher runs with fewer k-points, on the structure relaxed from parallel spins. With the two compared states relaxed and with the full k-points, the best other state of short period (spins opposed in none of the Co1–Co1 pairs at 3.10 Å, 1/3 of Co2–Co2 at 3.13 Å and none at 3.18 Å) lies 104 meV per Co higher. An order that turns over less often, as with two layers up and two down, or unevenly, as with one spin in four, lies closer to parallel spins, at +40 meV per Co with the full k-points, but isn't counted as the best other state. At least one more order whose period is longer than the shortest in its direction lies closer too, and isn't counted either. The list leaves out further states, from +56 up."]}}